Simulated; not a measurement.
{"formula": "Tl2SrPaBr8", "space_group": "P2/m", "property": "relaxed structure and formation energy", "method": {"name": "r²SCAN+rVV10", "program": "dft", "known_error": "On compounds of Pa to Cm in our tests, with or without rVV10, it missed over 50 measured formation enthalpies by 0.07 to 0.08 eV per atom and 147 volumes by 2.2% on average. Its competing phases and elements may have used any of our builds. Put on one zero, their energies agreed within 0.13 meV per atom in nine of ten, but about one magnetic run in fifty ended in another state."}, "notes": ["DFT took every step of the relaxation. No distortion of lower symmetry was looked for, except any that an order of spins or orbitals brings, so the crystal may be unstable against one.", "The values with spin–orbit coupling rest on a further run, with no atom moved and the spins started along c. All the others leave it out. With Pa to Cm we haven't tested the coupling's effect on the formation energy against measurement, and it can differ much between functionals and between programs.", "The hull is built from a list of measured and predicted phases of these elements, in the same method. Most of those were relaxed by a learned potential and then loosely by DFT, which in a few left the potential's cell as it was.", "In our tests the cohesive energies of Th to Cm missed by up to 1 eV per atom.", "Without spin–orbit coupling, which lowers free atoms of Tl, Pb, Bi and Po, the cohesive energy is too high.", "A label such as Br1 counts that element's sites, in the structure's order.", "Our list of phases has no other structure of this formula, so none was compared.", "Few compounds of Pa have been made, so a missing competing phase is likelier than usual.", "A partly filled 5f shell has several states in r²SCAN, and a calculation can end in one that is up to 0.1 eV per atom above the lowest, with another gap and another ranking of the magnetic orders.", "The moments on protactinium are the spins alone, without the orbital moment, which opposes the spin and is usually as large or larger. The real moments on protactinium, and their order, may be quite different, or they may vanish.", "Protactinium has no stable isotope, so this crystal is radioactive.", "With spin–orbit coupling a gap in r²SCAN+rVV10 is usually too narrow, so it needn't be nearer the real one than the gap without.", "r²SCAN+rVV10 can choose the wrong magnetic order, or give one to a crystal that really has none."], "caution": "Some of these results are doubtful; see the notes after them.", "structure": {"cell": {"a": 7.57, "b": 9.051, "c": 6.739, "beta": 95.12}, "sites": [["Tl", "2i", 0, 0.2468, 0], ["Sr", "1g", 0.5, 0, 0.5], ["Pa", "1h", 0.5, 0.5, 0.5], ["Br", "2m", 0.2736, 0, 0.1167], ["Br", "2n", 0.3062, 0.5, 0.1349], ["Br", "4o", 0.2735, 0.2713, 0.6165]], "relaxed_in": "r²SCAN+rVV10", "before_relaxation": {"source": "a calculated one from the Alexandria database", "space_group": "P2/m", "cell": {"a": 7.277, "b": 9.182, "c": 7.603, "beta": 92.48}, "sites": [["Tl", "2i", 0, 0.2437, 0], ["Sr", "1g", 0.5, 0, 0.5], ["Pa", "1h", 0.5, 0.5, 0.5], ["Br", "2m", 0.2522, 0, 0.1734], ["Br", "2n", 0.298, 0.5, 0.1834], ["Br", "4o", 0.2754, 0.2722, 0.6285]]}}, "values": {"formation_energy_eV_per_atom": -1.572, "energy_above_hull_meV_per_atom": 86, "cohesive_energy_eV_per_atom": 3.69, "band_gap_eV": 1.16, "gap_is_direct": true, "least_direct_gap_eV": 1.16, "density_g_per_cm3": 4.94, "volume_Å3_per_atom": 38.32, "magnetic_order": "ferromagnetic", "kind_of_order_is_decided_in_this_method": false, "net_moment_μB_per_formula_unit": 1.0, "formation_energy_with_spin_orbit_eV_per_atom": -1.541, "band_gap_with_spin_orbit_eV": 0.93, "dimensions_of_bonding": 3, "is_polar": false, "nearest_neighbours_Å": {"Pa–Br": 2.75, "Sr–Br": 2.97, "Tl–Br": 3.1}, "neighbours": {"Tl": "6 Br (2 at 3.10, 2 at 3.33 and 2 at 3.46 Å) [TlBr₆ octahedron, uneven bonds, angles 73 to 107°]", "Sr": "6 Br (2 at 2.97 and 4 at 3.13 Å) [SrBr₆ octahedron, angles 77 to 103°]", "Pa": "6 Br (2 at 2.75 and 4 at 2.84 Å) [PaBr₆ octahedron, angles 87 to 93°]", "Br1": "1 Sr at 2.97 Å and 2 Tl at 3.10 Å", "Br2": "1 Pa at 2.75 Å and 2 Tl at 3.33 Å", "Br3": "1 Pa at 2.84 Å, 1 Sr at 3.13 Å and 1 Tl at 3.46 Å"}, "lowest_mixture_of_other_formulas": [{"formula": "Tl2PaBr6", "space_group": "P2_1/c", "share_of_atoms": 0.75, "formation_energy_eV_per_atom": -1.403, "structure_is_from": "Alexandria"}, {"formula": "SrBr2", "space_group": "P4/n", "share_of_atoms": 0.25, "formation_energy_eV_per_atom": -2.424, "structure_is_from": "the Materials Project"}], "energy_above_that_mixture_meV_per_atom": 86, "lower_form_from_a_second_start": {"space_group": "P2/m", "cell": {"a": 8.313, "b": 9.077, "c": 6.455, "beta": 111.94}, "sites": [["Tl", "2i", 0, 0.2435, 0], ["Sr", "1g", 0.5, 0, 0.5], ["Pa", "1h", 0.5, 0.5, 0.5], ["Br", "2m", 0.2711, 0, 0.0175], ["Br", "2n", 0.2995, 0.5, 0.0502], ["Br", "4o", 0.281, 0.2717, 0.5457]]}}, "notes_on_the_results": {"notes": ["The lowest orders that were compared lie within 1 meV per magnetic atom of each other, so in this method the crystal would order only below about 10 K, if at all, unless other pairs of spins couple more strongly.", "The crystal's relaxation moved far from the starting structure.", "Through its 6 Br, Tl shares edges with 2 Tl, and corners with 4 Sr and 4 Pa. Through its 6 Br, Sr shares edges with 2 Pa, and corners with 8 Tl. Through its 6 Br, Pa shares edges with 2 Sr, and corners with 8 Tl.", "Started from a learned potential's guess instead, DFT relaxes the crystal into another form, with space group P2/m and 37.65 Å³ per atom, which is 8 meV per atom lower, and which the energy above the hull doesn't count. That form is ferromagnetic, with moments of up to 0.96 μB within atomic spheres.", "Neighbours in that form: Tl has 6 Br (2 at 3.13, 2 at 3.34 and 2 at 3.43 Å) [TlBr₆ octahedron, angles 70 to 107°]. Sr has 6 Br (2 at 2.98 and 4 at 3.14 Å) [SrBr₆ octahedron, angles 77 to 103°]. Pa has 6 Br (2 at 2.76 and 4 at 2.85 Å) [PaBr₆ octahedron, angles 87 to 93°]. Br1 has 1 Sr at 2.98 Å and 2 Tl at 3.13 Å. Br2 has 1 Pa at 2.76 Å and 2 Tl at 3.34 Å. Br3 has 1 Pa at 2.85 Å, 1 Sr at 3.14 Å and 1 Tl at 3.43 Å.", "In that form the strongest bonds, judged by their lengths, form layers, and the shortest contact between those is Br–Br at 3.63 Å.", "The other values and the later notes are of the crystal, and not of that form.", "The formation energy is relative to hcp Tl, fcc Sr (ferromagnetic in r²SCAN+rVV10, unlike the real metal; the moments lower that metal by about 8 meV per Sr atom), tetragonal Pa and solid Br₂.", "The magnetic order is undecided, since the lowest states are too close to rank with confidence.", "The band gap is direct, at the zone-boundary point k = (0, 0.5, 0.5). Both edges of the gap belong to the majority spin. The valence bands are as high at the zone-boundary point k = (0, 0.5, 0), to within 0.01 eV. r²SCAN puts the filled 5f levels of protactinium too high and the empty ones too low, so the real gap may be much wider than r²SCAN's, as it was by 1.5 to 2 eV in our tests of three dioxides. Here k is in the reciprocal axes of the conventional cell."]}, "run_times": {"relaxation_and_ground_state": ["The learned potential PET-MAD, first guess at the structure, which DFT may not use (12 atoms): 16 s on 4 vCPUs (Intel Xeon).", "r²SCAN+rVV10 single point, 10 runs (12 atoms): from 12 s (24 k-points, light settings) to 39 s (24 k-points, spin-polarised) on 4 vCPUs (Intel Xeon), summing to 3.9 min.", "r²SCAN+rVV10 single point, 20 runs (spin-polarised, light settings): from 6 s (24 atoms, 12 k-points) to 40 s (24 atoms, 30 k-points) on 16 vCPUs, summing to 5.2 min.", "r²SCAN+rVV10 relaxation, 9 runs (spin-polarised): from 13 s (12 atoms, 80 k-points, 2 steps) to 44 s (24 atoms, 40 k-points, 2 steps) on 16 vCPUs, summing to 4.5 min.", "r²SCAN+rVV10 single point with band energies, 3 runs (12 atoms, spin-polarised): from 20 s (80 k-points, bands at 39 k-points) to 49 s (80 k-points, bands at 71 k-points) on 16 vCPUs (Intel Xeon), summing to 94 s.", "r²SCAN+rVV10+SOC single point with band energies, 2 runs (12 atoms, 16 k-points): 22 s (with a search for the band edges over many further k-points) and 30 s (bands at 16 k-points) on 16 vCPUs (Intel Xeon).", "Together these used 3.5 vCPU-hours."]}}